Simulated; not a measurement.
{"formula": "In4Br7", "space_group": "R-3m", "property": "refractive index and optical absorption", "method": {"name": "r²SCAN+rVV10 by independent particles, moved to HSE06's gap, without excitons, local fields, phonons or spin–orbit coupling", "program": "dft", "known_error": "In our tests on 54 crystals with direct gaps over 1.2 eV, it missed the refractive index measured below the gap by 3% on average, while Abbe numbers were about a quarter too high, and absorption near the edge was often only half the measured."}, "notes": ["The onsets share the error of HSE06's gap. In our tests on 31 oxides and halides of Zn, Cd, Ga, In, Ge, Sn or Sb, HSE06's gap was nearly always narrower than the measured one, by 0.55 eV on average.", "The remaining notes are on the crystal's structure and ground state.", "A real form can lie above another if it is made at high pressure or temperature. DFT can also misrank two forms, as r²SCAN puts rutile above anatase, and hcp Co above bcc.", "The gap of a halide in r²SCAN+rVV10 is typically 25 to 35% too narrow, by our tests."], "structure": {"cell": {"a": 7.524, "c": 46.01}, "sites": [["In", "3a", 0, 0, 0], ["In", "3b", 0, 0, 0.5], ["In", "6c", 0, 0, 0.0839], ["In", "6c", 0, 0, 0.2091], ["In", "6c", 0, 0, 0.3514], ["Br", "6c", 0, 0, 0.1544], ["Br", "18h", 0.1532, 0.8468, 0.4386], ["Br", "18h", 0.168, 0.832, 0.9664]], "relaxed_in": "r²SCAN+rVV10", "starting_structure": "a measured one from the Crystallography Open Database"}, "values": {"refractive_index_at_long_wavelengths": 2.11, "electronic_permittivity": 4.45, "refractive_index_at_589_nm": 2.23, "refractive_index_at_589_nm_by_polarisation": {"across c": 2.17, "along c": 2.33}, "birefringence_at_long_wavelengths": 0.113, "birefringence_at_589_nm": 0.161, "abbe_number": 12, "onset_of_direct_absorption_at_1_per_μm_eV": 3.21, "onset_above_band_gap_eV": 0.25, "onset_of_direct_absorption_at_10_per_μm_eV": 3.53, "direct_absorption_at_589_nm_per_μm": 0, "efficiency_of_an_ideal_solar_cell_0.5_μm_thick_by_direct_absorption_percent": 2.7}, "ground_state": {"method": "r²SCAN+rVV10", "program": "dft", "energy_above_hull_meV_per_atom": 35, "magnetic_order": "none"}, "notes_on_the_results": {"notes": ["Every transition is moved up by 0.48 eV, which makes the least direct gap 3.11 eV, as in HSE06. The band gap in HSE06 is 2.95 eV, and without phonons nothing is absorbed between the two.", "The transition across r²SCAN+rVV10's least direct gap, at Γ, is weak: its Kane energy 2|p|²/m is 0.61 eV, as a mean over polarisations (0.00 across c and 1.8 along c). The first transition at that point whose mean Kane energy is 1 eV or more lies 0.14 eV higher.", "Some polarisation reaches 1 per μm at 3.15 eV, and at 3.46 eV all of them do, a spread of 0.31 eV. By axis, it is first reached at 3.46 eV across c and 3.15 eV along c.", "Up to 10 eV, the mean ε₂, smoothed by 0.1 eV, has peaks of 7.4 at 5.1 eV, 6.7 at 6.2 eV and 3.8 at 8.4 eV.", "Sunlight (AM1.5G) offers 2.1 mA/cm² above the band gap of 2.95 eV, of which a film 500 nm thick on a mirror, with no reflection at its front, absorbs 1.1 by direct transitions. With only the radiative loss of a perfect absorber with that gap, a film's efficiency would be 2.7%.", "The remaining notes are on the crystal's structure and ground state.", "Another structure of this formula, one from the Materials Project in space group C2/c, lies 7 meV per atom below the crystal."]}, "run_times": {"this_property": ["HSE06 single point with band energies (22 atoms, 16 k-points, bands at 3 k-points): 42 s on 16 vCPUs (AMD EPYC).", "r²SCAN+rVV10 single point with independent-particle optics (22 atoms, 32 k-points, 229 bands, k·p interpolation between the k-points): 2.3 min on 4 vCPUs (AMD EPYC).", "r²SCAN+rVV10 single point with independent-particle optics (22 atoms, 32 k-points, 1 k-point for the optics, 52 empty bands): 36 s on 4 vCPUs (AMD EPYC).", "Together these used 23 vCPU-minutes."]}}